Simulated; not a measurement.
{"formula": "Ni3Ga7", "space_group": "Im-3m", "property": "electric field gradients and quadrupole couplings", "method": {"name": "r²SCAN", "program": "our DFT code", "known_error": "In our tests on 74 crystals, 83 quadrupole couplings of various elements lay typically 10% from the measured ones, and within 25% four times in five, though small ones can be far off."}, "notes": ["The gradients are for atoms at rest. Vzz is the tensor's principal value of largest size. A coupling is the size of eQVzz/h, for the isotope's tabulated quadrupole moment Q (Stone, IAEA, INDC(NDS)-0833, 2021). A site's number counts its element's sites in the structure's order.", "The gradient at Ni is less sure than the known error says. In our repeats of gradients over 0.3 × 10²¹ V/m² that passed our other checks, our DFT code's and VASP's sizes differed by over a quarter at 17 of 48 sites of Ni and 12 of 44 of Ir, against 4% of all others.", "The remaining notes are on the crystal's structure and ground state.", "A real form can lie above another if it is made at high pressure or temperature. DFT can also misrank two forms, as r²SCAN puts rutile above anatase, and hcp Co above bcc."], "caution": "Some of these results are doubtful; see the notes after them.", "values": {"sites": {"Ni": {"Vzz_1e21_V_per_m2": -2.43, "asymmetry": 0.0, "isotope": "61Ni", "quadrupole_coupling_size_MHz": 9.53, "highest_NQR_line_MHz": 4.76}, "Ga1": {"Vzz_1e21_V_per_m2": -15.4, "asymmetry": 0.0, "Vzz_axis": "along ⟨100⟩", "isotope": "69Ga", "quadrupole_coupling_size_MHz": 63.8, "highest_NQR_line_MHz": 31.9}, "Ga2": {"Vzz_1e21_V_per_m2": 2.66, "asymmetry": 0.0, "Vzz_axis": "along ⟨111⟩ (towards a neighbouring Ga)", "isotope": "69Ga", "quadrupole_coupling_size_MHz": 11.0, "highest_NQR_line_MHz": 5.49}}}, "structure": {"cell": {"a": 8.364}, "sites": [["Ni", "12e", 0.3505, 0, 0], ["Ga", "12d", 0.25, 0, 0.5], ["Ga", "16f", 0.1609, 0.1609, 0.1609]], "relaxed_in": "r²SCAN", "starting_structure": "a calculated one from the Materials Project"}, "ground_state": {"method": "r²SCAN", "program": "our DFT code", "energy_above_hull_meV_per_atom": 30, "magnetic_order": "none"}, "notes_on_the_results": {"notes": ["By Löwdin's projections, Ga1's p orbital along the axis of Vzz holds 0.88 electrons, and the two across it 0.54 each on average; Ga2's p orbital along the axis of Vzz holds 0.67 electrons, and the two across it 0.75 each on average. These counts move charge from anions to cations, so they compare only between sites with like neighbours, and to about 0.03 electron. In our tests such counts followed large changes of a gradient, but not always those of about 10%.", "At Ni, a coarser mesh of k-points may change the gradient by up to a quarter, or by 0.04 × 10²¹ V/m² where it is small.", "The remaining notes are on the crystal's structure and ground state.", "The crystal lies 30 meV per atom above another structure of this formula, one from our own calculations in space group R-3m."]}, "run_times": {"this_property": ["Our DFT code, r²SCAN single point with electric field gradients (20 atoms, 9×9×9 k-mesh): 12 s on 16 vCPUs (AMD EPYC).", "Our DFT code, r²SCAN single point with electric field gradients (20 atoms, 7×7×7 k-mesh): 22 s on 4 vCPUs (AMD EPYC).", "Our DFT code, r²SCAN single point (20 atoms, 7×7×7 k-mesh): 34 s on 4 vCPUs (AMD EPYC).", "Together these used 6.9 vCPU-minutes."]}}